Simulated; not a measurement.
{"formula": "MnC2O4·3H2O", "space_group": "Pcca", "property": "relaxed structure and formation energy", "method": {"name": "r²SCAN+U+rVV10 (U = 1.7 eV on Mn)", "program": "dft", "known_error": "On molecular and organic crystals with hydrogen in our tests, none with a Hubbard U, it put 14 formation energies 0.1 eV per atom below their measured enthalpies, and made volumes 5% too small, on average. Its competing phases and elements may have used any of our builds. Put on one zero, their energies agreed within 0.13 meV per atom in nine of ten, but about one magnetic run in fifty ended in another state."}, "notes": ["The hull is built from a list of measured and predicted phases of these elements, in the same method. Most of those were relaxed by a learned potential and then loosely by DFT, which in a few left the potential's cell as it was.", "The energies of the metals with a U, and of O₂, F₂ and Cl₂, each have a shift that is fitted to measured formation enthalpies.", "The formation energy leaves out zero-point energy, which matters with so much hydrogen.", "A label such as H1 counts that element's sites, in the structure's order.", "The formation energy is relative to Mn's fitted energy, H₂ molecules, graphite and O₂'s fitted energy.", "Our list of phases has no other structure of this formula, so none was compared.", "In our tests on oxides of divalent Mn or Ni, the gap in r²SCAN with a U was mostly too narrow, by up to 1.8 eV.", "r²SCAN+U+rVV10 can choose the wrong magnetic order, or give one to a crystal that really has none."], "values": {"formation_energy_eV_per_atom": -1.276, "energy_above_hull_meV_per_atom": 43, "band_gap_eV": 3.03, "gap_is_direct": true, "least_direct_gap_eV": 3.03, "density_g_per_cm3": 2.05, "volume_Å3_per_atom": 10.0, "magnetic_order": "antiferromagnetic", "kind_of_order_is_decided_in_this_method": true, "net_moment_μB_per_formula_unit": 0.0, "dimensions_of_bonding": 1, "is_polar": false, "nearest_neighbours_Å": {"H–O": 0.98, "C–O": 1.25, "Mn–O": 2.15}, "neighbours": {"Mn": "6 O (2 at 2.15, 2 at 2.18 and 2 at 2.22 Å) [MnO₆ octahedron, angles 75 to 104°]", "H1 and H2": "1 O at 0.98 to 0.99 Å, facing 1 O at 1.65 to 1.72 Å (O–H···O 160 to 169°)", "H3": "1 O at 0.98 Å, facing 1 O at 1.83 Å (O–H···O 160°)", "C": "2 O at 1.25 and 1.26 Å (126° apart) and 1 C at 1.55 Å", "O1": "2 H at 0.98 Å (102° apart)", "O2 and O3": "1 C at 1.25 to 1.26 Å and 1 Mn at 2.18 to 2.22 Å (C–O–Mn 114 to 116°)", "O4": "2 H at 0.98 and 0.99 Å (109° apart) and 1 Mn at 2.15 Å"}, "lowest_mixture_of_other_formulas": [{"formula": "H2O", "space_group": "R-3", "share_of_atoms": 0.562, "formation_energy_eV_per_atom": -1.085, "structure_is_from": "the Materials Project"}, {"formula": "MnCO3", "space_group": "R-3c", "share_of_atoms": 0.312, "formation_energy_eV_per_atom": -1.842, "structure_is_from": "the Materials Project"}, {"formula": "CO2", "space_group": "Pa-3", "share_of_atoms": 0.094, "formation_energy_eV_per_atom": -1.419, "structure_is_from": "the Materials Project"}, {"formula": "C", "share_of_atoms": 0.031}], "energy_above_that_mixture_meV_per_atom": 43}, "measured": ["Measured at 292 K: a = 9.766 Å, b = 6.616 Å and c = 10.519 Å (Fu et al., Acta Crystallographica E, 2005; COD 2206224). The relaxed volume is 5.9% smaller. In the measured cell, the relaxed fractional coordinates put every atom but H within 0.17 Å of its measured place, and every H within 0.37 Å. A measured place of H is often rough, above all where it was found with X-rays, which hardly see H and put it too near the atom that it is bonded to.", "Measured: volume 10.62 Å³/atom (292 K, diffraction).", "Measured: volume 10.60 Å³/atom (293 K, diffraction)."], "structure": {"cell": {"a": 9.604, "b": 6.476, "c": 10.286}, "sites": [["Mn", "4d", 0.25, 0, 0.1509], ["H", "8f", 0.0282, 0.416, 0.1806], ["H", "8f", 0.1206, 0.318, 0.7893], ["H", "8f", 0.2439, 0.2279, 0.8779], ["C", "8f", 0.0181, 0.1082, 0.4732], ["O", "4c", 0, 0.512, 0.25], ["O", "8f", 0.0688, 0.1876, 0.1031], ["O", "8f", 0.1305, 0.1881, 0.5095], ["O", "8f", 0.1805, 0.1962, 0.8066]], "relaxed_in": "r²SCAN+U+rVV10 (U = 1.7 eV on Mn)", "before_relaxation": {"source": "a measured one from the Crystallography Open Database", "space_group": "Pcca", "cell": {"a": 9.766, "b": 6.616, "c": 10.519}, "sites": [["Mn", "4d", 0.25, 0, 0.1411], ["H", "8f", 0.0253, 0.438, 0.1954], ["H", "8f", 0.1359, 0.298, 0.7816], ["H", "8f", 0.247, 0.203, 0.8471], ["C", "8f", 0.0187, 0.1043, 0.4709], ["O", "4c", 0, 0.5101, 0.25], ["O", "8f", 0.0673, 0.1807, 0.1023], ["O", "8f", 0.132, 0.1781, 0.5014], ["O", "8f", 0.1871, 0.199, 0.7925]]}}, "notes_on_the_results": {"notes": ["DFT reaches this structure both by itself and after a learned potential has taken the relaxation's first steps. No distortion of lower symmetry was looked for, except any that an order of spins or orbitals brings, so the crystal may be unstable against one.", "Its volume ends 6% smaller than in the measured structure from which it began. The calculation leaves out thermal and zero-point expansion.", "The strongest bonds, judged by their lengths, form chains and separate H₂O groups, and the shortest contact between those is H–O at 1.65 Å. Between atoms other than H it is O–O at 2.63 Å.", "The relaxed crystal is itself among the listed phases, and the Materials Project or the COD lists a sample in its space group.", "Occupations of the d shells' natural orbitals, out of 1 for each spin, with U = 1.7 eV on Mn: Mn, majority 1.00 × 3, 0.99 × 2 and minority 0.08 × 2, 0.03, 0.02 × 2.", "The band gap is direct, at the zone-boundary point k = (0, 0.5, 0). Here k is in the reciprocal axes of the conventional cell."]}, "run_times": {"relaxation_and_ground_state": ["The learned potential PET-OMat, first guess at the structure, which DFT may not use (64 atoms): 11 s on 4 vCPUs (Intel Xeon).", "r²SCAN+U+rVV10 single point, 16 runs (spin-polarised): from 13 s (64 atoms, 16 k-points, light settings) to 28 s (128 atoms, 8 k-points, light settings) on 16 vCPUs (AMD EPYC), summing to 5.4 min.", "r²SCAN+U+rVV10 relaxation, 4 runs (64 atoms, spin-polarised): from 33 s (12 k-points, 8 steps) to 62 s (60 k-points, 2 steps) on 16 vCPUs (AMD EPYC), summing to 3.1 min.", "r²SCAN+U+rVV10 single point with band energies, 2 runs (64 atoms, 60 k-points, spin-polarised): 67 s (bands at 13 k-points) and 1.8 min (bands at 54 k-points) on 16 vCPUs (AMD EPYC).", "Together these used 3.0 vCPU-hours."]}}